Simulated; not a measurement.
{"property": "adsorption energy", "adsorbate": "CHF3", "adsorbate_name": "trifluoromethane", "adsorbate_formula": "CHF3", "surface": "amorphous SiO₂ with 4.1 OH per nm²", "series": ["Adsorption of the fluoromethanes on amorphous SiO₂ with 4.1 OH per nm², changing the number of F", "Adsorption of compounds of C on amorphous SiO₂ with 4.1 OH per nm², changing the ligands", "Adsorption of CHF3 on hydroxylated amorphous oxides, changing the oxide", "Adsorption of CHF3 on hydroxylated SiO₂, changing its form and face", "Adsorption of CHF3 on the metals, nitrides and oxides that meet in selective deposition, changing the surface", "Adsorption of CHF3 on amorphous SiO₂, changing how the surface is ended"], "definition": "The energy of the slab with one adsorbate, less those of the relaxed clean slab and the free adsorbate, so that a negative one means binding. It has no zero-point, thermal or spin–orbit term.", "method": "Plane-wave PAW DFT, with a dipole correction and Gaussian smearing of 0.01 eV, extrapolated to none. r²SCAN+rVV10 relaxed the slabs at a cutoff of 570 eV with the Γ point. rev-vdW-DF2, RPBE-D3, HSE06-D3 and ωB97M-V are self-consistent single points on those structures, at 510 eV (570 for ωB97M-V). D3 is the dftd3 library's, with zero damping for RPBE and Becke–Johnson damping for HSE06. The free adsorbate is in a box, at Γ. The DFT code's cutoffs are the middle of a smooth edge, and its single points have its search for lower electronic states. The slab's runs have no spin, and that with the adsorbate was tested for a magnetic state.", "slab": "The slab was cut from a glass that the learned potential PET-MAD-S 1.6 quenched from the melt, and that r²SCAN+rVV10 relaxed to zero stress. Its lower part is held, and the cut bonds there are capped with H or OH. That potential chose which silanols to condense, and annealed the top, and r²SCAN+rVV10 then chose among several forms. Its cell has 60 O, 29 Si and 12 H, and one adsorbate on one side, which is 0.69 per nm².", "search": "The learned potential PET-MAD with D3 and another learned potential proposed poses from 208 starts and 48 further moves. DFT took a few steps in 10 trials, and went on to relax 4. The search was for the whole molecule, and didn't look for its reactions, whose products may lie much lower. Starts were put in contact, so a barrier may lie between the gas and a structure here.", "known_errors": "Against 14 measured energies of small molecules on hydroxylated silica, r²SCAN+rVV10 failed our check. It missed them by 0.51 eV on average (95% of their mean), mostly binding too strongly, and changes between like cases by 0.30 eV (326%). The other methods' errors in the energies were 83% in rev-vdW-DF2, 78% in RPBE-D3, 101% in HSE06-D3 and 93% in ωB97M-V. All but one of those cases set a powder against the best site of a small patch of glass, which has deep hollows and strained Si. They leave out additions across a Si–O bond, by a rule made after the first results. On quartz, the one crystal, r²SCAN+rVV10's error was 5%. None of those adsorbates had F. In 76 adsorptions of molecules on silicon and, less often, its oxide and nitride, mostly weak ones, the mean differences from our values corrected to CCSD(T) were 8% (0.05 eV) for r²SCAN+rVV10, 10% for rev-vdW-DF2, 12% for ωB97M-V, 15% for RPBE-D3 and 17% for HSE06-D3. In 70 random cases, two searches that were at least as thorough as this one differed by over 0.05 eV in five (by up to 1.2 eV, or about 50%), and in a sixth only one of them found a minimum with the molecule whole. So a lower structure is missed in a few per cent or more. In 25 cases, 1.3 to 2 times the area moved the energy by 0.02 eV on average (1%), and 0.19 at most. In 27 cases on nine crystalline faces, a slab half as thick again moved it by 0.01 eV on average (1%) and 0.08 at most, but on rutile TiO₂(110) the thickness moved it by up to 0.3 eV (12%). ", "notes": ["This is one patch of 1.5 nm² of one glass, whose sites differ from each other and from other patches'. It has strained small rings, and hollows about 5 Å deep.", "The energies here count from a higher, metastable form."], "adsorption_energy_eV": {"r²SCAN+rVV10": -0.42, "rev-vdW-DF2": -0.35, "RPBE-D3": -0.3, "HSE06-D3": -0.35, "ωB97M-V": -0.41}, "agreement": "The 5 functionals agree on the sign. They span 0.12 eV, or 29% of r²SCAN+rVV10's value.", "in_r²SCAN+rVV10": {"geometry": {"about": "A bond here is a distance within 0.4 Å of the sum of two covalent radii, or 0.3 Å with H.", "binding": "No atom of it is within bonding distance of the surface, and it has no ordinary hydrogen bond.", "pair_that_comes_nearest_to_a_bond_ang": {"adsorbate H to surface O": 2.52}, "height_of_its_lowest_F_over_the_outermost_O_ang": -2.43, "its_most_changed_bonds_free_and_adsorbed_ang": {"C–F": [[1.339, 1.347], [1.338, 1.34], [1.338, 1.338]], "C–H": [[1.091, 1.091]]}, "largest_move_in_the_slab_but_for_H_ang": {"O": 0.09}, "shortest_distance_to_its_periodic_images_ang": 10.03}, "parts_of_the_energy_eV": {"straining_the_slab": 0.02, "straining_the_adsorbate": 0.0, "joining_the_two_in_those_shapes": -0.44}, "rVV10's_term_within_the_whole_eV": -0.23, "bader_charges_e": {"net_on_the_adsorbate's_atoms": -0.02}, "dipole_of_the_free_adsorbate_debye": 1.56, "shift_of_the_vacuum_level_on_adsorption_eV": -0.1, "vibrations": {"about": "Harmonic and unscaled. The slab is fixed. Modes against the surface are rough, and those under 100 cm⁻¹ aren't listed.", "free_per_cm": [3102, 1376, 1375, 1133, 1128, 1125, 696, 503, 503], "adsorbed_per_cm": [3112, 1381, 1378, 1124, 1113, 1095, 691, 502, 500], "change_of_zero_point_energy_on_adsorption_eV": 0.01}, "other_relaxed_structures": [{"binding": "No atom of it is within bonding distance of the surface. It accepts 1 hydrogen bond.", "energy_from_the_same_zero_eV": -0.39}], "structure": {"about": "In Å, from the slab's nearest atom, with z along the outward normal.", "cell_ang": [[12.048, 0.0, 0.0], [-0.184, 12.041, 0.0], [0.0, 0.0, 28.0]], "adsorbate": ["C -2.86 1.38 -1.53", "H -2.06 1.20 -0.82", "F -3.18 0.26 -2.19", "F -2.51 2.31 -2.43", "F -3.97 1.82 -0.90"], "nearest_atoms_of_the_slab": ["O 0.00 0.00 0.00", "H 0.35 0.91 -0.10", "O -0.10 -0.01 -2.64", "O -3.10 4.25 -4.60", "O -5.31 -0.86 -3.96", "O -5.55 1.80 -3.53", "Si 0.15 -0.93 -1.29", "O -5.27 4.40 -2.46", "O -0.99 -2.06 -1.22", "O 1.15 2.29 -0.56", "O 0.71 3.27 -3.00", "H -7.40 1.93 -0.25", "O -0.83 5.22 -3.67", "Si -6.05 3.35 -3.43", "Si -5.94 0.54 -4.50", "O -0.12 4.56 -0.78", "O -4.29 -3.19 -2.90", "Si -2.28 5.62 -4.26", "Si -5.23 -2.49 -4.03"]}}, "orbital_levels_from_the_vacuum_eV": {"about": "A thin slab's edges differ from a thick crystal's, and may be those of either face. An empty level within 1.2 eV of the vacuum is left out.", "r²SCAN+rVV10": {"clean_slab_over_the_whole_zone": {"highest_filled": -8.15, "lowest_empty": -1.94}, "free_adsorbate": {"highest_filled": -9.95}, "with_the_adsorbate_on_the_mesh": {"highest_filled": -8.22, "lowest_empty": -1.83, "shares_of_those_on_the_adsorbate": [0.02, 0.03]}}, "HSE06": {"clean_slab_over_the_whole_zone": {"highest_filled": -9.09, "lowest_empty": -1.75}, "free_adsorbate": {"highest_filled": -11.04}, "with_the_adsorbate_on_the_mesh": {"highest_filled": -9.15, "lowest_empty": -1.62, "shares_of_those_on_the_adsorbate": [0.02, 0.03]}}}, "runs_below": "They are those on the slab with its adsorbate, and any that ran out of memory. The references' had like inputs, and are left out with their warnings. The first steps were stopped after six on purpose, which the DFT code can call a failure.", "run_times": ["relaxations with a learned potential, and not DFT (106 atoms): 22 s on one shared H100.", "search for poses with the learned potential PET-MAD-S 1.6.0 and D3 (106 atoms): 2,046 s on 16 vCPUs (AMD EPYC).", "r²SCAN+rVV10 first steps from several poses in the DFT code, 3 runs (106 atoms): 165 to 441 s each on 8 vCPUs (AMD EPYC).", "r²SCAN+rVV10 relaxation, 4 runs (106 atoms): 35 to 175 s each on 8 vCPUs (AMD EPYC).", "r²SCAN+rVV10 forces at displaced structures, for vibrations, in the DFT code (106 atoms): 1,298 s on 8 vCPUs (AMD EPYC).", "r²SCAN+rVV10 single point, 3 runs (106 atoms): 121 to 183 s each on 8 vCPUs (AMD EPYC, Intel Xeon).", "rev-vdW-DF2 and RPBE single points (106 atoms): 46 s on 8 vCPUs (AMD EPYC).", "HSE06 single point (106 atoms): 16 s on one H200.", "ωB97M-V single point (106 atoms): 18 s on one H200."]}